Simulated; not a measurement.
{"series": "A free film of Hf0.5Zr0.5O2 with faces that come from the fluorite cube's {100}, 4 layers of cations thick, at its crystal's own lattice, bare", "what_changes": "the phase and its face", "about": "These values are gathered from the members' own records, and the series may have further members that aren't given here. A pair of members is compared in the methods that have both. The methods disagree on it if two put it in opposite orders, each by more than any stated margin, and it's otherwise too close to tell if one is within that margin. Signs are counted likewise. A percentage is null where the mean size is within the margin. Agreement between methods doesn't show that they're right.", "quantities": [{"quantity": "the mean surface energy of its two faces, in J/m²", "methods_and_checks": ["Single points, in VASP unless another code is named, on r²SCAN+rVV10 structures that the learned potential PET-MAD searched, at 0 K with static nuclei. One-shot HSE06 is HSE06's energy and levels on r²SCAN+rVV10's orbitals, without self-consistency. r²SCAN+rVV10's bare surface energies, as means over Wulff shapes, against 17 measured on oxides, nearly all by calorimetry on powders: 28% off on average (our mark is 25%), and 7 are too large in size; the changes between them are 79% off (mark 50%), and 37 of 49 go the right way. This missed our marks. The measurements disagree too: monoclinic ZrO2 has 3.45 J/m² by its heat of solution (Radha et al., 2009), and 1.93 by that of adsorbing water (Drazin and Castro, 2015). r²SCAN+rVV10's shifts of the outer atoms, against 18 from diffraction on TiO2, Al2O3, MgO and ZnO: 64% off on average (our mark is 40%), and 12 are too large in size; 16 of 18 have the right sign. This missed our marks. A search with twice the effort, from another seed, found a lower form, by over 0.02 J/m², in 0 of 40 bare films that keep their phase. The largest gain was 0.00 J/m², or 0% of their mean surface energy. The records give the forms so found, but a film with no such start may have missed as much."], "members": [{"member": "antipolar orthorhombic (Pbca), (001)", "note": "A film that we count as having left this phase is 0.21 J/m² lower in r²SCAN+rVV10. Any faces with which it leaves its phase are passed over, so its faces needn't be those that it has at other thicknesses. It was cut through a plane of cations, which left at least one face grooved or stepped, with its outer plane only partly filled. Its layers here are equal groups of cations in order of their heights as cut, and one may span two planes.", "r²SCAN+rVV10": 2.061, "r²SCAN": 1.797, "PBEsol": 1.645, "LDA": 1.873, "one-shot HSE06": 1.644}, {"member": "antipolar orthorhombic (Pbca), (010)", "note": "A film that we count as having left this phase is 0.18 J/m² lower in r²SCAN+rVV10. Any faces with which it leaves its phase are passed over, so its faces needn't be those that it has at other thicknesses.", "r²SCAN+rVV10": 2.049, "r²SCAN": 1.788, "PBEsol": 1.65, "LDA": 1.871, "one-shot HSE06": 1.609, "HSE06": 1.605}, {"member": "antipolar orthorhombic (Pbca), (100)", "note": "A film that we count as having left this phase is 0.38 J/m² lower in r²SCAN+rVV10. Any faces with which it leaves its phase are passed over, so its faces needn't be those that it has at other thicknesses.", "r²SCAN+rVV10": 2.225, "r²SCAN": 1.979, "PBEsol": 1.823, "LDA": 2.044, "one-shot HSE06": 1.842, "HSE06": 1.836}, {"member": "monoclinic (P2₁/c), (001)", "r²SCAN+rVV10": 1.892, "r²SCAN": 1.642, "PBEsol": 1.596, "LDA": 1.886, "one-shot HSE06": 1.517, "HSE06": 1.515}, {"member": "monoclinic (P2₁/c), (010)", "note": "It has left its phase, as it was cut. The levels' k-mesh misses the film's lowest empty level, so its electron affinity and gap aren't given."}, {"member": "monoclinic (P2₁/c), (100)", "r²SCAN+rVV10": 2.054, "r²SCAN": 1.829, "PBEsol": 1.69, "LDA": 1.91, "one-shot HSE06": 1.711, "HSE06": 1.708}, {"member": "non-polar orthorhombic (Pbcn), (001)", "note": "A film that we count as having left this phase is 0.02 J/m² lower in r²SCAN+rVV10.", "r²SCAN+rVV10": 1.921, "r²SCAN": 1.704, "PBEsol": 1.581, "LDA": 1.789, "one-shot HSE06": 1.572, "HSE06": 1.569}, {"member": "non-polar orthorhombic (Pbcn), (010)", "r²SCAN+rVV10": 1.59, "r²SCAN": 1.387, "PBEsol": 1.294, "LDA": 1.503, "one-shot HSE06": 1.298, "HSE06": 1.297}, {"member": "non-polar orthorhombic (Pbcn), (100)", "note": "A film that we count as having left this phase is 0.25 J/m² lower in r²SCAN+rVV10. Any faces with which it leaves its phase are passed over, so its faces needn't be those that it has at other thicknesses.", "r²SCAN+rVV10": 2.252, "r²SCAN": 2.032, "PBEsol": 1.856, "LDA": 2.055, "one-shot HSE06": 1.884, "HSE06": 1.879}, {"member": "polar orthorhombic (Pca2₁), (001)", "note": "It has left its phase, as it was cut."}, {"member": "polar orthorhombic (Pca2₁), (010)", "note": "A film that we count as having left this phase is 0.34 J/m² lower in r²SCAN+rVV10. Any faces with which it leaves its phase are passed over, so its faces needn't be those that it has at other thicknesses.", "r²SCAN+rVV10": 2.182, "r²SCAN": 1.944, "PBEsol": 1.788, "LDA": 2.007, "one-shot HSE06": 1.814, "HSE06": 1.81}, {"member": "polar orthorhombic (Pca2₁), (100)", "note": "A film that we count as having left this phase is 0.03 J/m² lower in r²SCAN+rVV10. It may be partway to the tetragonal (P4₂/nmc) phase, whose crystal, turned and evenly strained, fits its middle better than its own does: the atoms are a root-mean-square 0.21 Å off, against 0.26.", "r²SCAN+rVV10": 1.827, "r²SCAN": 1.559, "PBEsol": 1.507, "LDA": 1.79, "one-shot HSE06": 1.411, "HSE06": 1.408}, {"member": "tetragonal (P4₂/nmc), (001)", "note": "A film that we count as having left this phase is 0.06 J/m² lower in r²SCAN+rVV10.", "r²SCAN+rVV10": 1.682, "r²SCAN": 1.411, "PBEsol": 1.379, "LDA": 1.685, "one-shot HSE06": 1.281, "HSE06": 1.282}, {"member": "tetragonal (P4₂/nmc), (110)", "note": "It keeps its phase only while its symmetry is held.", "r²SCAN+rVV10": 2.405, "r²SCAN": 2.136, "PBEsol": 2.066, "LDA": 2.389, "one-shot HSE06": 2.027, "HSE06": 2.024}], "agreement": {"margin": 0.02, "all methods": {"on_each_member's_sign": {"agree": 12, "disagree": 0}, "on_each_pair's_order": {"agree": 57, "disagree": 1, "too_close_to_tell": 8}}, "r²SCAN against r²SCAN+rVV10": {"on_each_member's_sign": {"agree": 12, "disagree": 0}, "on_each_pair's_order": {"agree": 63, "disagree": 0, "too_close_to_tell": 3}, "mean_difference": -0.244, "mean_absolute_difference_as_percent_of_the_mean_size": 12.1, "mean_absolute_difference_in_changes_between_members_as_percent_of_their_mean_size": 9.7}, "PBEsol against r²SCAN+rVV10": {"on_each_member's_sign": {"agree": 12, "disagree": 0}, "on_each_pair's_order": {"agree": 62, "disagree": 0, "too_close_to_tell": 4}, "mean_difference": -0.355, "mean_absolute_difference_as_percent_of_the_mean_size": 17.7, "mean_absolute_difference_in_changes_between_members_as_percent_of_their_mean_size": 18.7}, "LDA against r²SCAN+rVV10": {"on_each_member's_sign": {"agree": 12, "disagree": 0}, "on_each_pair's_order": {"agree": 58, "disagree": 1, "too_close_to_tell": 7}, "mean_difference": -0.111, "mean_absolute_difference_as_percent_of_the_mean_size": 5.6, "mean_absolute_difference_in_changes_between_members_as_percent_of_their_mean_size": 31.9}, "one-shot HSE06 against r²SCAN+rVV10": {"on_each_member's_sign": {"agree": 12, "disagree": 0}, "on_each_pair's_order": {"agree": 62, "disagree": 0, "too_close_to_tell": 4}, "mean_difference": -0.377, "mean_absolute_difference_as_percent_of_the_mean_size": 18.8, "mean_absolute_difference_in_changes_between_members_as_percent_of_their_mean_size": 15.9}, "HSE06 against r²SCAN+rVV10": {"on_each_member's_sign": {"agree": 11, "disagree": 0}, "on_each_pair's_order": {"agree": 53, "disagree": 0, "too_close_to_tell": 2}, "mean_difference": -0.377, "mean_absolute_difference_as_percent_of_the_mean_size": 18.8, "mean_absolute_difference_in_changes_between_members_as_percent_of_their_mean_size": 14.9}}}, {"quantity": "the film's energy over the compound's usual crystal, in meV per cation", "methods_and_checks": ["Single points, in VASP unless another code is named, on r²SCAN+rVV10 structures that the learned potential PET-MAD searched, at 0 K with static nuclei. One-shot HSE06 is HSE06's energy and levels on r²SCAN+rVV10's orbitals, without self-consistency. r²SCAN+rVV10's bare surface energies, as means over Wulff shapes, against 17 measured on oxides, nearly all by calorimetry on powders: 28% off on average (our mark is 25%), and 7 are too large in size; the changes between them are 79% off (mark 50%), and 37 of 49 go the right way. This missed our marks. The measurements disagree too: monoclinic ZrO2 has 3.45 J/m² by its heat of solution (Radha et al., 2009), and 1.93 by that of adsorbing water (Drazin and Castro, 2015). r²SCAN+rVV10's shifts of the outer atoms, against 18 from diffraction on TiO2, Al2O3, MgO and ZnO: 64% off on average (our mark is 40%), and 12 are too large in size; 16 of 18 have the right sign. This missed our marks. A search with twice the effort, from another seed, found a lower form, by over 0.02 J/m², in 0 of 40 bare films that keep their phase. The largest gain was 0.00 J/m², or 0% of their mean surface energy. The records give the forms so found, but a film with no such start may have missed as much."], "members": [{"member": "antipolar orthorhombic (Pbca), (001)", "note": "A film that we count as having left this phase is 0.21 J/m² lower in r²SCAN+rVV10. Any faces with which it leaves its phase are passed over, so its faces needn't be those that it has at other thicknesses. It was cut through a plane of cations, which left at least one face grooved or stepped, with its outer plane only partly filled. Its layers here are equal groups of cations in order of their heights as cut, and one may span two planes.", "r²SCAN+rVV10": 866.1, "r²SCAN": 777.4, "PBEsol": 715.0, "LDA": 794.5, "one-shot HSE06": 728.5}, {"member": "antipolar orthorhombic (Pbca), (010)", "note": "A film that we count as having left this phase is 0.18 J/m² lower in r²SCAN+rVV10. Any faces with which it leaves its phase are passed over, so its faces needn't be those that it has at other thicknesses.", "r²SCAN+rVV10": 832.7, "r²SCAN": 749.0, "PBEsol": 694.3, "LDA": 767.7, "one-shot HSE06": 691.8, "HSE06": 690.8}, {"member": "antipolar orthorhombic (Pbca), (100)", "note": "A film that we count as having left this phase is 0.38 J/m² lower in r²SCAN+rVV10. Any faces with which it leaves its phase are passed over, so its faces needn't be those that it has at other thicknesses.", "r²SCAN+rVV10": 942.3, "r²SCAN": 859.8, "PBEsol": 795.4, "LDA": 872.9, "one-shot HSE06": 817.0, "HSE06": 815.5}, {"member": "monoclinic (P2₁/c), (001)", "r²SCAN+rVV10": 785.8, "r²SCAN": 682.0, "PBEsol": 662.7, "LDA": 783.4, "one-shot HSE06": 629.8, "HSE06": 629.0}, {"member": "monoclinic (P2₁/c), (010)", "note": "It has left its phase, as it was cut. The levels' k-mesh misses the film's lowest empty level, so its electron affinity and gap aren't given.", "r²SCAN+rVV10": 613.4, "r²SCAN": 520.1, "PBEsol": 500.0, "LDA": 610.4, "one-shot HSE06": 475.7, "HSE06": 475.8}, {"member": "monoclinic (P2₁/c), (100)", "r²SCAN+rVV10": 879.6, "r²SCAN": 783.2, "PBEsol": 723.8, "LDA": 818.0, "one-shot HSE06": 732.7, "HSE06": 731.3}, {"member": "non-polar orthorhombic (Pbcn), (001)", "note": "A film that we count as having left this phase is 0.02 J/m² lower in r²SCAN+rVV10.", "r²SCAN+rVV10": 976.7, "r²SCAN": 857.0, "PBEsol": 842.0, "LDA": 981.0, "one-shot HSE06": 773.9, "HSE06": 774.4}, {"member": "non-polar orthorhombic (Pbcn), (010)", "r²SCAN+rVV10": 771.3, "r²SCAN": 665.5, "PBEsol": 666.6, "LDA": 798.9, "one-shot HSE06": 604.3, "HSE06": 605.8}, {"member": "non-polar orthorhombic (Pbcn), (100)", "note": "A film that we count as having left this phase is 0.25 J/m² lower in r²SCAN+rVV10. Any faces with which it leaves its phase are passed over, so its faces needn't be those that it has at other thicknesses.", "r²SCAN+rVV10": 1174.1, "r²SCAN": 1047.9, "PBEsol": 1005.0, "LDA": 1145.7, "one-shot HSE06": 954.4, "HSE06": 953.6}, {"member": "polar orthorhombic (Pca2₁), (001)", "note": "It has left its phase, as it was cut.", "r²SCAN+rVV10": 779.0, "r²SCAN": 677.7, "PBEsol": 656.5, "LDA": 771.5, "one-shot HSE06": 627.5, "HSE06": 627.0}, {"member": "polar orthorhombic (Pca2₁), (010)", "note": "A film that we count as having left this phase is 0.34 J/m² lower in r²SCAN+rVV10. Any faces with which it leaves its phase are passed over, so its faces needn't be those that it has at other thicknesses.", "r²SCAN+rVV10": 943.2, "r²SCAN": 860.4, "PBEsol": 796.3, "LDA": 875.0, "one-shot HSE06": 818.1, "HSE06": 816.7}, {"member": "polar orthorhombic (Pca2₁), (100)", "note": "A film that we count as having left this phase is 0.03 J/m² lower in r²SCAN+rVV10. It may be partway to the tetragonal (P4₂/nmc) phase, whose crystal, turned and evenly strained, fits its middle better than its own does: the atoms are a root-mean-square 0.21 Å off, against 0.26.", "r²SCAN+rVV10": 765.9, "r²SCAN": 674.9, "PBEsol": 655.1, "LDA": 755.6, "one-shot HSE06": 627.4, "HSE06": 626.9}, {"member": "tetragonal (P4₂/nmc), (001)", "note": "A film that we count as having left this phase is 0.06 J/m² lower in r²SCAN+rVV10.", "r²SCAN+rVV10": 767.4, "r²SCAN": 678.2, "PBEsol": 658.1, "LDA": 758.4, "one-shot HSE06": 638.0, "HSE06": 637.2}, {"member": "tetragonal (P4₂/nmc), (110)", "note": "It keeps its phase only while its symmetry is held.", "r²SCAN+rVV10": 1079.2, "r²SCAN": 988.1, "PBEsol": 952.2, "LDA": 1062.5, "one-shot HSE06": 955.6, "HSE06": 953.1}], "agreement": {"margin": 3.0, "all methods": {"on_each_member's_sign": {"agree": 14, "disagree": 0}, "on_each_pair's_order": {"agree": 73, "disagree": 12, "too_close_to_tell": 6}}, "r²SCAN against r²SCAN+rVV10": {"on_each_member's_sign": {"agree": 14, "disagree": 0}, "on_each_pair's_order": {"agree": 83, "disagree": 3, "too_close_to_tell": 5}, "mean_difference": -96.8, "mean_absolute_difference_as_percent_of_the_mean_size": 11.1, "mean_absolute_difference_in_changes_between_members_as_percent_of_their_mean_size": 9.1}, "PBEsol against r²SCAN+rVV10": {"on_each_member's_sign": {"agree": 14, "disagree": 0}, "on_each_pair's_order": {"agree": 85, "disagree": 2, "too_close_to_tell": 4}, "mean_difference": -132.0, "mean_absolute_difference_as_percent_of_the_mean_size": 15.2, "mean_absolute_difference_in_changes_between_members_as_percent_of_their_mean_size": 14.2}, "LDA against r²SCAN+rVV10": {"on_each_member's_sign": {"agree": 14, "disagree": 0}, "on_each_pair's_order": {"agree": 83, "disagree": 6, "too_close_to_tell": 2}, "mean_difference": -27.2, "mean_absolute_difference_as_percent_of_the_mean_size": 3.7, "mean_absolute_difference_in_changes_between_members_as_percent_of_their_mean_size": 23.1}, "one-shot HSE06 against r²SCAN+rVV10": {"on_each_member's_sign": {"agree": 14, "disagree": 0}, "on_each_pair's_order": {"agree": 79, "disagree": 6, "too_close_to_tell": 6}, "mean_difference": -150.0, "mean_absolute_difference_as_percent_of_the_mean_size": 17.3, "mean_absolute_difference_in_changes_between_members_as_percent_of_their_mean_size": 18.5}, "HSE06 against r²SCAN+rVV10": {"on_each_member's_sign": {"agree": 13, "disagree": 0}, "on_each_pair's_order": {"agree": 66, "disagree": 6, "too_close_to_tell": 6}, "mean_difference": -152.0, "mean_absolute_difference_as_percent_of_the_mean_size": 17.4, "mean_absolute_difference_in_changes_between_members_as_percent_of_their_mean_size": 18.2}}}, {"quantity": "the film's gap, in eV", "methods_and_checks": ["Single points, in VASP unless another code is named, on r²SCAN+rVV10 structures that the learned potential PET-MAD searched, at 0 K with static nuclei. One-shot HSE06 is HSE06's energy and levels on r²SCAN+rVV10's orbitals, without self-consistency. The crystals' ionisation energies in HSE06, one-shot or self-consistent, against 9 from photoemission on oxides and GaN: 7% off on average (our mark is 10%), and 3 are too large in size; the changes between them are 71% off (mark 50%), and 24 of 27 go the right way. This missed our marks. A search with twice the effort, from another seed, found a lower form, by over 0.02 J/m², in 0 of 40 bare films that keep their phase. The largest gain was 0.00 J/m², or 0% of their mean surface energy. The records give the forms so found, but a film with no such start may have missed as much. One-shot gaps are wider than self-consistent ones by 10% in TiO2, 32% in CeO2, and within 5% of them in our other compounds that had both."], "members": [{"member": "antipolar orthorhombic (Pbca), (001)", "note": "A film that we count as having left this phase is 0.21 J/m² lower in r²SCAN+rVV10. Any faces with which it leaves its phase are passed over, so its faces needn't be those that it has at other thicknesses. It was cut through a plane of cations, which left at least one face grooved or stepped, with its outer plane only partly filled. Its layers here are equal groups of cations in order of their heights as cut, and one may span two planes.", "r²SCAN+rVV10": 4.32, "one-shot HSE06": 5.49}, {"member": "antipolar orthorhombic (Pbca), (010)", "note": "A film that we count as having left this phase is 0.18 J/m² lower in r²SCAN+rVV10. Any faces with which it leaves its phase are passed over, so its faces needn't be those that it has at other thicknesses.", "r²SCAN+rVV10": 3.69, "one-shot HSE06": 4.93, "HSE06": 4.79}, {"member": "antipolar orthorhombic (Pbca), (100)", "note": "A film that we count as having left this phase is 0.38 J/m² lower in r²SCAN+rVV10. Any faces with which it leaves its phase are passed over, so its faces needn't be those that it has at other thicknesses.", "r²SCAN+rVV10": 4.18, "one-shot HSE06": 5.35, "HSE06": 5.25}, {"member": "monoclinic (P2₁/c), (001)", "r²SCAN+rVV10": 3.98, "one-shot HSE06": 5.2, "HSE06": 5.08}, {"member": "monoclinic (P2₁/c), (010)", "note": "It has left its phase, as it was cut. The levels' k-mesh misses the film's lowest empty level, so its electron affinity and gap aren't given."}, {"member": "monoclinic (P2₁/c), (100)", "r²SCAN+rVV10": 4.02, "one-shot HSE06": 5.2, "HSE06": 5.07}, {"member": "non-polar orthorhombic (Pbcn), (001)", "note": "A film that we count as having left this phase is 0.02 J/m² lower in r²SCAN+rVV10.", "r²SCAN+rVV10": 4.04, "one-shot HSE06": 5.17, "HSE06": 5.07}, {"member": "non-polar orthorhombic (Pbcn), (010)", "r²SCAN+rVV10": 4.29, "one-shot HSE06": 5.52, "HSE06": 5.41}, {"member": "non-polar orthorhombic (Pbcn), (100)", "note": "A film that we count as having left this phase is 0.25 J/m² lower in r²SCAN+rVV10. Any faces with which it leaves its phase are passed over, so its faces needn't be those that it has at other thicknesses.", "r²SCAN+rVV10": 4.5, "one-shot HSE06": 5.58, "HSE06": 5.5}, {"member": "polar orthorhombic (Pca2₁), (001)", "note": "It has left its phase, as it was cut.", "r²SCAN+rVV10": 4.13, "one-shot HSE06": 5.34, "HSE06": 5.22}, {"member": "polar orthorhombic (Pca2₁), (010)", "note": "A film that we count as having left this phase is 0.34 J/m² lower in r²SCAN+rVV10. Any faces with which it leaves its phase are passed over, so its faces needn't be those that it has at other thicknesses.", "r²SCAN+rVV10": 4.18, "one-shot HSE06": 5.34, "HSE06": 5.24}, {"member": "polar orthorhombic (Pca2₁), (100)", "note": "A film that we count as having left this phase is 0.03 J/m² lower in r²SCAN+rVV10. It may be partway to the tetragonal (P4₂/nmc) phase, whose crystal, turned and evenly strained, fits its middle better than its own does: the atoms are a root-mean-square 0.21 Å off, against 0.26.", "r²SCAN+rVV10": 4.05, "one-shot HSE06": 5.29, "HSE06": 5.19}, {"member": "tetragonal (P4₂/nmc), (001)", "note": "A film that we count as having left this phase is 0.06 J/m² lower in r²SCAN+rVV10.", "r²SCAN+rVV10": 4.11, "one-shot HSE06": 5.34, "HSE06": 5.23}, {"member": "tetragonal (P4₂/nmc), (110)", "note": "It keeps its phase only while its symmetry is held.", "r²SCAN+rVV10": 3.51, "one-shot HSE06": 4.74, "HSE06": 4.6}], "agreement": {"margin": 0.05, "all methods": {"on_each_member's_sign": {"agree": 13, "disagree": 0}, "on_each_pair's_order": {"agree": 63, "disagree": 0, "too_close_to_tell": 15}}, "one-shot HSE06 against r²SCAN+rVV10": {"on_each_member's_sign": {"agree": 13, "disagree": 0}, "on_each_pair's_order": {"agree": 63, "disagree": 0, "too_close_to_tell": 15}, "mean_difference": 1.19, "mean_absolute_difference_as_percent_of_the_mean_size": 29.2, "mean_absolute_difference_in_changes_between_members_as_percent_of_their_mean_size": 19.1}, "HSE06 against r²SCAN+rVV10": {"on_each_member's_sign": {"agree": 12, "disagree": 0}, "on_each_pair's_order": {"agree": 52, "disagree": 0, "too_close_to_tell": 14}, "mean_difference": 1.08, "mean_absolute_difference_as_percent_of_the_mean_size": 26.6, "mean_absolute_difference_in_changes_between_members_as_percent_of_their_mean_size": 16.6}}}, {"quantity": "the crystal's ionisation energy through the film's faces, as their mean, in eV", "methods_and_checks": ["Single points, in VASP unless another code is named, on r²SCAN+rVV10 structures that the learned potential PET-MAD searched, at 0 K with static nuclei. One-shot HSE06 is HSE06's energy and levels on r²SCAN+rVV10's orbitals, without self-consistency. The crystals' ionisation energies in HSE06, one-shot or self-consistent, against 9 from photoemission on oxides and GaN: 7% off on average (our mark is 10%), and 3 are too large in size; the changes between them are 71% off (mark 50%), and 24 of 27 go the right way. This missed our marks. A search with twice the effort, from another seed, found a lower form, by over 0.02 J/m², in 0 of 40 bare films that keep their phase. The largest gain was 0.00 J/m², or 0% of their mean surface energy. The records give the forms so found, but a film with no such start may have missed as much. One-shot gaps are wider than self-consistent ones by 10% in TiO2, 32% in CeO2, and within 5% of them in our other compounds that had both."], "members": [{"member": "antipolar orthorhombic (Pbca), (001)", "note": "A film that we count as having left this phase is 0.21 J/m² lower in r²SCAN+rVV10. Any faces with which it leaves its phase are passed over, so its faces needn't be those that it has at other thicknesses. It was cut through a plane of cations, which left at least one face grooved or stepped, with its outer plane only partly filled. Its layers here are equal groups of cations in order of their heights as cut, and one may span two planes.", "r²SCAN+rVV10": 6.81, "one-shot HSE06": 7.57}, {"member": "antipolar orthorhombic (Pbca), (010)", "note": "A film that we count as having left this phase is 0.18 J/m² lower in r²SCAN+rVV10. Any faces with which it leaves its phase are passed over, so its faces needn't be those that it has at other thicknesses.", "r²SCAN+rVV10": 9.01, "one-shot HSE06": 9.77, "HSE06": 9.83}, {"member": "antipolar orthorhombic (Pbca), (100)", "note": "A film that we count as having left this phase is 0.38 J/m² lower in r²SCAN+rVV10. Any faces with which it leaves its phase are passed over, so its faces needn't be those that it has at other thicknesses.", "r²SCAN+rVV10": 7.83, "one-shot HSE06": 8.59, "HSE06": 8.59}, {"member": "monoclinic (P2₁/c), (001)", "r²SCAN+rVV10": 7.72, "one-shot HSE06": 8.45, "HSE06": 8.44}, {"member": "monoclinic (P2₁/c), (010)", "note": "It has left its phase, as it was cut. The levels' k-mesh misses the film's lowest empty level, so its electron affinity and gap aren't given."}, {"member": "monoclinic (P2₁/c), (100)", "r²SCAN+rVV10": 7.83, "one-shot HSE06": 8.57, "HSE06": 8.58}, {"member": "non-polar orthorhombic (Pbcn), (001)", "note": "A film that we count as having left this phase is 0.02 J/m² lower in r²SCAN+rVV10.", "r²SCAN+rVV10": 7.52, "one-shot HSE06": 8.27, "HSE06": 8.27}, {"member": "non-polar orthorhombic (Pbcn), (010)", "r²SCAN+rVV10": 7.89, "one-shot HSE06": 8.65, "HSE06": 8.64}, {"member": "non-polar orthorhombic (Pbcn), (100)", "note": "A film that we count as having left this phase is 0.25 J/m² lower in r²SCAN+rVV10. Any faces with which it leaves its phase are passed over, so its faces needn't be those that it has at other thicknesses.", "r²SCAN+rVV10": 7.97, "one-shot HSE06": 8.72, "HSE06": 8.72}, {"member": "polar orthorhombic (Pca2₁), (001)", "note": "It has left its phase, as it was cut."}, {"member": "polar orthorhombic (Pca2₁), (010)", "note": "A film that we count as having left this phase is 0.34 J/m² lower in r²SCAN+rVV10. Any faces with which it leaves its phase are passed over, so its faces needn't be those that it has at other thicknesses.", "r²SCAN+rVV10": 7.71, "one-shot HSE06": 8.46, "HSE06": 8.47}, {"member": "polar orthorhombic (Pca2₁), (100)", "note": "A film that we count as having left this phase is 0.03 J/m² lower in r²SCAN+rVV10. It may be partway to the tetragonal (P4₂/nmc) phase, whose crystal, turned and evenly strained, fits its middle better than its own does: the atoms are a root-mean-square 0.21 Å off, against 0.26.", "r²SCAN+rVV10": 7.8, "one-shot HSE06": 8.55, "HSE06": 8.55}, {"member": "tetragonal (P4₂/nmc), (001)", "note": "A film that we count as having left this phase is 0.06 J/m² lower in r²SCAN+rVV10.", "r²SCAN+rVV10": 8.08, "one-shot HSE06": 8.8, "HSE06": 8.81}, {"member": "tetragonal (P4₂/nmc), (110)", "note": "It keeps its phase only while its symmetry is held.", "r²SCAN+rVV10": 8.32, "one-shot HSE06": 9.03, "HSE06": 9.05}], "agreement": {"margin": 0.05, "all methods": {"on_each_member's_sign": {"agree": 12, "disagree": 0}, "on_each_pair's_order": {"agree": 61, "disagree": 0, "too_close_to_tell": 5}}, "one-shot HSE06 against r²SCAN+rVV10": {"on_each_member's_sign": {"agree": 12, "disagree": 0}, "on_each_pair's_order": {"agree": 62, "disagree": 0, "too_close_to_tell": 4}, "mean_difference": 0.745, "mean_absolute_difference_as_percent_of_the_mean_size": 9.5, "mean_absolute_difference_in_changes_between_members_as_percent_of_their_mean_size": 3.4}, "HSE06 against r²SCAN+rVV10": {"on_each_member's_sign": {"agree": 11, "disagree": 0}, "on_each_pair's_order": {"agree": 50, "disagree": 0, "too_close_to_tell": 5}, "mean_difference": 0.752, "mean_absolute_difference_as_percent_of_the_mean_size": 9.4, "mean_absolute_difference_in_changes_between_members_as_percent_of_their_mean_size": 6.2}}}, {"quantity": "the mean surface stress, in N/m", "methods_and_checks": ["Single points, in VASP unless another code is named, on r²SCAN+rVV10 structures that the learned potential PET-MAD searched, at 0 K with static nuclei. One-shot HSE06 is HSE06's energy and levels on r²SCAN+rVV10's orbitals, without self-consistency. It hasn't been checked against measurements. A search with twice the effort, from another seed, found a lower form, by over 0.02 J/m², in 0 of 40 bare films that keep their phase. The largest gain was 0.00 J/m², or 0% of their mean surface energy. The records give the forms so found, but a film with no such start may have missed as much."], "members": [{"member": "antipolar orthorhombic (Pbca), (001)", "note": "A film that we count as having left this phase is 0.21 J/m² lower in r²SCAN+rVV10. Any faces with which it leaves its phase are passed over, so its faces needn't be those that it has at other thicknesses. It was cut through a plane of cations, which left at least one face grooved or stepped, with its outer plane only partly filled. Its layers here are equal groups of cations in order of their heights as cut, and one may span two planes.", "r²SCAN+rVV10": -0.96}, {"member": "antipolar orthorhombic (Pbca), (010)", "note": "A film that we count as having left this phase is 0.18 J/m² lower in r²SCAN+rVV10. Any faces with which it leaves its phase are passed over, so its faces needn't be those that it has at other thicknesses.", "r²SCAN+rVV10": -3.41}, {"member": "antipolar orthorhombic (Pbca), (100)", "note": "A film that we count as having left this phase is 0.38 J/m² lower in r²SCAN+rVV10. Any faces with which it leaves its phase are passed over, so its faces needn't be those that it has at other thicknesses.", "r²SCAN+rVV10": -0.89}, {"member": "monoclinic (P2₁/c), (001)", "r²SCAN+rVV10": 3.51}, {"member": "monoclinic (P2₁/c), (010)", "note": "It has left its phase, as it was cut. The levels' k-mesh misses the film's lowest empty level, so its electron affinity and gap aren't given."}, {"member": "monoclinic (P2₁/c), (100)", "r²SCAN+rVV10": 0.04}, {"member": "non-polar orthorhombic (Pbcn), (001)", "note": "A film that we count as having left this phase is 0.02 J/m² lower in r²SCAN+rVV10.", "r²SCAN+rVV10": -0.26}, {"member": "non-polar orthorhombic (Pbcn), (010)", "r²SCAN+rVV10": 2.22}, {"member": "non-polar orthorhombic (Pbcn), (100)", "note": "A film that we count as having left this phase is 0.25 J/m² lower in r²SCAN+rVV10. Any faces with which it leaves its phase are passed over, so its faces needn't be those that it has at other thicknesses.", "r²SCAN+rVV10": -2.13}, {"member": "polar orthorhombic (Pca2₁), (001)", "note": "It has left its phase, as it was cut."}, {"member": "polar orthorhombic (Pca2₁), (010)", "note": "A film that we count as having left this phase is 0.34 J/m² lower in r²SCAN+rVV10. Any faces with which it leaves its phase are passed over, so its faces needn't be those that it has at other thicknesses.", "r²SCAN+rVV10": -0.74}, {"member": "polar orthorhombic (Pca2₁), (100)", "note": "A film that we count as having left this phase is 0.03 J/m² lower in r²SCAN+rVV10. It may be partway to the tetragonal (P4₂/nmc) phase, whose crystal, turned and evenly strained, fits its middle better than its own does: the atoms are a root-mean-square 0.21 Å off, against 0.26.", "r²SCAN+rVV10": 0.96}, {"member": "tetragonal (P4₂/nmc), (001)", "note": "A film that we count as having left this phase is 0.06 J/m² lower in r²SCAN+rVV10.", "r²SCAN+rVV10": 2.02}, {"member": "tetragonal (P4₂/nmc), (110)", "note": "It keeps its phase only while its symmetry is held.", "r²SCAN+rVV10": 4.2}]}, {"quantity": "the vacuum's level beside the polarisation's negative face, over that beside its positive one, in eV", "methods_and_checks": ["Single points, in VASP unless another code is named, on r²SCAN+rVV10 structures that the learned potential PET-MAD searched, at 0 K with static nuclei. One-shot HSE06 is HSE06's energy and levels on r²SCAN+rVV10's orbitals, without self-consistency. It hasn't been checked against measurements. A search with twice the effort, from another seed, found a lower form, by over 0.02 J/m², in 0 of 40 bare films that keep their phase. The largest gain was 0.00 J/m², or 0% of their mean surface energy. The records give the forms so found, but a film with no such start may have missed as much."], "members": [{"member": "polar orthorhombic (Pca2₁), (001)", "note": "It has left its phase, as it was cut.", "r²SCAN+rVV10": 0.0, "r²SCAN": 0.0, "PBEsol": 0.0, "LDA": 0.0}, {"member": "polar orthorhombic (Pca2₁), (100)", "note": "A film that we count as having left this phase is 0.03 J/m² lower in r²SCAN+rVV10. It may be partway to the tetragonal (P4₂/nmc) phase, whose crystal, turned and evenly strained, fits its middle better than its own does: the atoms are a root-mean-square 0.21 Å off, against 0.26.", "r²SCAN+rVV10": 0.05, "r²SCAN": 0.05, "PBEsol": 0.05, "LDA": 0.05}], "agreement": {"margin": 0.05, "all methods": {"on_each_member's_sign": {"agree": 0, "disagree": 0, "too_close_to_tell": 2}, "on_each_pair's_order": {"agree": 0, "disagree": 0, "too_close_to_tell": 1}}, "r²SCAN against r²SCAN+rVV10": {"on_each_member's_sign": {"agree": 0, "disagree": 0, "too_close_to_tell": 2}, "on_each_pair's_order": {"agree": 0, "disagree": 0, "too_close_to_tell": 1}, "mean_difference": 0.0, "mean_absolute_difference_as_percent_of_the_mean_size": null, "mean_absolute_difference_in_changes_between_members_as_percent_of_their_mean_size": null}, "PBEsol against r²SCAN+rVV10": {"on_each_member's_sign": {"agree": 0, "disagree": 0, "too_close_to_tell": 2}, "on_each_pair's_order": {"agree": 0, "disagree": 0, "too_close_to_tell": 1}, "mean_difference": 0.0, "mean_absolute_difference_as_percent_of_the_mean_size": null, "mean_absolute_difference_in_changes_between_members_as_percent_of_their_mean_size": null}, "LDA against r²SCAN+rVV10": {"on_each_member's_sign": {"agree": 0, "disagree": 0, "too_close_to_tell": 2}, "on_each_pair's_order": {"agree": 0, "disagree": 0, "too_close_to_tell": 1}, "mean_difference": 0.0, "mean_absolute_difference_as_percent_of_the_mean_size": null, "mean_absolute_difference_in_changes_between_members_as_percent_of_their_mean_size": null}}}, {"quantity": "the polar shift in the film's middle, as a percentage of the crystal's", "methods_and_checks": ["Single points, in VASP unless another code is named, on r²SCAN+rVV10 structures that the learned potential PET-MAD searched, at 0 K with static nuclei. One-shot HSE06 is HSE06's energy and levels on r²SCAN+rVV10's orbitals, without self-consistency. It hasn't been checked against measurements. A search with twice the effort, from another seed, found a lower form, by over 0.02 J/m², in 0 of 40 bare films that keep their phase. The largest gain was 0.00 J/m², or 0% of their mean surface energy. The records give the forms so found, but a film with no such start may have missed as much."], "members": [{"member": "polar orthorhombic (Pca2₁), (001)", "note": "It has left its phase, as it was cut."}, {"member": "polar orthorhombic (Pca2₁), (010)", "note": "A film that we count as having left this phase is 0.34 J/m² lower in r²SCAN+rVV10. Any faces with which it leaves its phase are passed over, so its faces needn't be those that it has at other thicknesses.", "r²SCAN+rVV10": 110.0}, {"member": "polar orthorhombic (Pca2₁), (100)", "note": "A film that we count as having left this phase is 0.03 J/m² lower in r²SCAN+rVV10. It may be partway to the tetragonal (P4₂/nmc) phase, whose crystal, turned and evenly strained, fits its middle better than its own does: the atoms are a root-mean-square 0.21 Å off, against 0.26.", "r²SCAN+rVV10": 40.0}]}]}